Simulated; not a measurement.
{"formula": "Sr7CaRh2O12", "space_group": "R32", "property": "lattice thermal conductivity", "of": {"temperature_K": 600}, "method": {"name": "the phonons' Boltzmann equation with three-phonon, four-phonon and isotope scattering but none by spins, and wave-like tunnelling between branches, on forces from r²SCAN", "program": "The DFT code, phono3py 4.13 and FourPhonon 1.3, with our own scripts for the force constants", "known_error": "Our test against measurement left out runs that failed such a check."}, "notes": ["Sr and Ca are ordered here on sites with like surroundings, over which a real sample may mix them at random. The conductivity is the ordered model's. Scattering by disorder is left out, so the disordered alloy's may be several times lower, above all where it mixes unlike masses.", "An element's sites are numbered in the order in which the structure lists them.", "Wavevectors q are in the reciprocal axes of the conventional cell.", "The remaining notes are on the crystal's structure and ground state.", "r²SCAN can choose the wrong magnetic order, or give one to a crystal that really has none."], "caution": "Some of these results are doubtful; see the notes after them.", "values": {"conductivity_W_per_m_K": null}, "structure": {"cell": {"a": 9.723, "c": 11.646}, "sites": [["Sr", "3a", 0, 0, 0], ["Sr", "9d", 0.3672, 0, 0], ["Sr", "9e", 0.635, 0, 0.5], ["Ca", "3b", 0, 0, 0.5], ["Rh", "6c", 0, 0, 0.2536], ["O", "18f", 0.0252, 0.1828, 0.1523], ["O", "18f", 0.025, 0.8445, 0.6436]], "relaxed_in": "r²SCAN", "starting_structure": "a guess, made by putting other elements into another crystal's structure, and relaxing or resizing it with learned potentials"}, "ground_state": {"method": "r²SCAN", "program": "dft", "energy_above_hull_meV_per_atom": 2, "magnetic_order": "ferromagnetic"}, "notes_on_the_results": {"notes": ["The conductivity isn't settled, since the fitted force constants miss the cubic forces by 38.7%, where the limit is 25%. That is a failure of the fit, which in a magnet or a metal can come of the electrons changing their state as the atoms move.", "The solution itself came to 2.11 W/(m K), as a mean over directions. That and the figures below may be far off, and count as no values. The force constants were fitted to the forces in 64 randomly displaced supercells, without the long-range forces of Born charges, for which the crystal's gap in r²SCAN is too narrow.", "By direction, the solution came to 1.87 W/(m K) in the plane of a and b, and 2.59 along c.", "The forces are those of the ferromagnetic state that was calculated, at 0 K. Its spins then have less symmetry than the crystal, so the fit averages the force constants over their domains, and misses the harmonic forces by 7.2%. Heat that the spins carry is left out, and so is their scattering of phonons. That scattering would lower the lattice's part, above all where the spins are disordered. In our test at 300 K, MnF₂, MnO and MnTe, and NiO and Fe₂O₃ with a U, came out at 0.7 to 1.4 times their measured conductivities, but Cr₂O₃ at 3.4 times.", "The heat capacity is 2.74 MJ/(m³ K). In displacements as large as classical thermal motion's, the cubic forces are 21% of the harmonic ones. The strongest bonds set that figure, which says little of a loosely held atom. Over all the modes, most of which carry little heat, the phonons' widths are on average 4.8% of their frequencies. Four-phonon collisions make 5% of the scattering of those that carry the heat.", "Half of the heat is carried by phonons below 63 cm⁻¹, and nine tenths below 185, in a spectrum that reaches 568. Half is carried by free paths of over 10 nm, in modes that hold 0.79% of the heat capacity. Half is carried by phonons that are faster than 2.8 km/s, and half by those that live longer than 2.8 ps. These medians follow whichever modes still carry the heat, so more scattering can raise them.", "By frequency, in steps of 50 cm⁻¹ from zero, the shares of the heat are 36, 41, 10, 5, 2 and 1%, with 5% above 300. By branch, counted from the lowest at each wavevector, the first 6 carry 20, 25, 27, 4, 3 and 1%, and the other 60 together 20%.", "These are the 8 modes with the largest shares of the heat on this mesh of 375 wavevectors, each with its number of equivalent wavevectors, its frequency, speed and lifetime, and their joint share: branch 3 at q = (1/5, 0, 0), ×6, 41 cm⁻¹, 5.1 km/s, 7.7 ps, 5.5%; branch 3 at q = (0, 0, 1/5), ×2, 37 cm⁻¹, 6.3 km/s, 19 ps, 5.0%; branch 3 at q = (1/5, 0, 1/5), ×6, 54 cm⁻¹, 5.3 km/s, 5.0 ps, 3.1%; branch 3 at q = (0, 1/5, 1/5), ×6, 55 cm⁻¹, 5.3 km/s, 4.8 ps, 3.0%; branch 2 at q = (1/5, 0, 0), ×6, 24 cm⁻¹, 3.0 km/s, 12 ps, 2.9%; branch 1 at q = (1/5, 0, 0), ×6, 20 cm⁻¹, 2.8 km/s, 14 ps, 2.9%; branch 2 at q = (1/5, 0, 1/5), ×6, 31 cm⁻¹, 3.1 km/s, 11 ps, 2.4%; branch 2 at q = (0, 1/5, 1/5), ×6, 30 cm⁻¹, 3.1 km/s, 10 ps, 2.2%. The modes nearest Γ also stand for the longer waves that the mesh misses, so their shares, and those of the lowest frequencies, depend on the mesh.", "It would be 4% higher without four-phonon scattering, the same with one isotope of each element, and the same by relaxation times. Tunnelling between modes gives 29% of it, or 0.62 W/(m K), which is left out of the shares of the heat above. Our own correction for the longest sound waves, which phono3py's mesh samples poorly, gives 9% of the conductivity. In grains of 100 nm, whose walls scatter every phonon, it is 1.87 W/(m K), or 89% as much. That includes 0.62 W/(m K) of tunnelling, which was calculated again with the walls' scattering added to the modes' widths. Of the heat in those grains, tunnelling aside, half is carried below 70 cm⁻¹ and nine tenths below 194, and the lowest three branches carry 68%. With tunnelling, the conductivity within such a grain is 1.68 W/(m K) along a, 1.68 along b and 2.24 along c. Tunnelling isn't calculated again for the mean values without four-phonon scattering and with one isotope of each element, but is held at 0.62 W/(m K).", "By the fitted force constants, the lowest optical mode at Γ is 91 cm⁻¹, with 75% of its kinetic energy on Sr (34% on Sr2 and 30% on Sr1), 14% on O and 10% on Ca; and the lowest mode of the waves that double the cell, at q = (1/2, 0, 1/2), is 63 cm⁻¹, moving the atoms mostly perpendicular to c, with 73% of its kinetic energy on Sr (28% on Sr2 and 23% on Sr3), 14% on O (12% on O1) and 13% on Rh. A mode can be low because its atoms are heavy, so these shares needn't show which atom is held most loosely.", "At 600 K its phonons are strongly damped. Heat then also shifts their frequencies, which is left out, and can change the value by a third or more.", "A separate calculation of its harmonic spectrum, by frozen waves, found no imaginary mode at its own wavevectors.", "The remaining notes are on the crystal's structure and ground state.", "A distortion to a lower symmetry strains the crystal by up to 0.8% and shifts atoms by up to 0.04 Å, which is averaged out in the structure that is given.", "Without a U, the gap in r²SCAN of a compound with moments on an open d shell can be several times too narrow.", "The ground state leaves out spin–orbit coupling, which is strong on Rh, and can change or remove the moments, and with them the order and any gap."]}, "run_times": {"this_property": ["Drawing of randomly displaced supercells: 3 s on 4 vCPUs (AMD EPYC).", "r²SCAN single point, 68 runs (spin-polarised): from 72 s (66 atoms, 18 k-points) to 12 min (110 atoms, 36 k-points) on 16 vCPUs (AMD EPYC), summing to 4.2 h.", "phono3py and FourPhonon, phonon Boltzmann transport with three-phonon scattering and randomly sampled four-phonon processes, after a fit of force constants to given forces (22 atoms, 375 three-phonon q-points): 5.2 min on 16 vCPUs (AMD EPYC).", "Together these used 69 vCPU-hours."]}}